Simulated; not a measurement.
{"formula": "CoPd3", "space_group": "P4/mmm", "property": "plasma frequency and Fermi velocity", "method": {"name": "r²SCAN", "program": "The DFT code and BoltzTraP2 26.3.1", "known_error": "In our tests on 28 metals, its plasma frequencies missed the measured ones by 13% in the median and were mostly too high, most of all in the magnets Fe and FeSn, at 1.7 and 2.6 times the measured."}, "notes": ["BoltzTraP2 interpolated the bands from 315 irreducible k-points. The sums over the Fermi surface are at 300 K, without spin–orbit coupling. The plasma frequency is Drude's, unscreened. All electrons are taken to have one mean free path λ, which isn't calculated. Correlations that make electrons heavier are left out.", "These are the figures of the magnetic order that is given, and can change much with that order.", "The remaining notes are on the crystal's structure and ground state.", "r²SCAN puts the magnetic metals Cr, Fe and Co too low in energy beside many of their compounds, so one that has been made can seem unstable, most of all where that element is among its competing phases.", "r²SCAN can give a metal moments that are too large, or that the real one lacks, and can choose the wrong order."], "caution": "The crystal's structure or ground state is in some doubt; see the notes after the results.", "structure": {"cell": {"a": 2.708, "c": 7.674}, "sites": [["Co", "1a", 0, 0, 0], ["Pd", "1b", 0, 0, 0.5], ["Pd", "2h", 0.5, 0.5, 0.2317]], "relaxed_in": "r²SCAN", "starting_structure": "a calculated one from the Alexandria database"}, "values": {"plasma_frequency_eV": 6.53, "rms_fermi_velocity_1e5_m_per_s": 5.0, "resistivity_times_mean_free_path_1e-16_ohm_m2": 6.94, "lowest_plasma_frequency_eV": 5.46, "highest_plasma_frequency_eV": 7.0, "resistivity_times_mean_free_path_along_best_axis_1e-16_ohm_m2": 5.69, "resistivity_times_mean_free_path_along_worst_axis_1e-16_ohm_m2": 12.3, "spin_polarisation_of_current_percent": 19}, "ground_state": {"method": "r²SCAN", "program": "dft", "energy_above_hull_meV_per_atom": 4, "magnetic_order": "ferromagnetic", "kind_of_order_is_decided_in_this_method": false}, "notes_on_the_results": {"notes": ["The plasma frequency is 7.00 eV in the ab plane and 5.46 along c, with a root mean square of 6.53.", "The resistivity times λ is 5.69 × 10⁻¹⁶ Ω m² in the ab plane and 12.3 along c, with a harmonic mean of 6.94.", "The mean plasma frequency is 5.03 eV for the majority spin and 4.16 eV for the minority spin, which add in squares. In these sums the two spins have 0.15 and 0.77 states per eV and atom, with root-mean-square velocities of 9.57 and 3.48 × 10⁵ m/s. With one relaxation time, the current's spin polarisation is 19%, in favour of the majority spin.", "The remaining notes are on the crystal's structure and ground state.", "The magnetic order is undecided, since the lowest states are too close to rank with confidence."]}, "run_times": {"this_property": ["r²SCAN single point with band energies (4 atoms, 3,468 k-points, bands at 140 k-points, spin-polarised): 29 s on 4 vCPUs (AMD EPYC).", "r²SCAN single point with band energies, 2 runs (4 atoms, 3,468 k-points, spin-polarised): 13 s (bands at 315 k-points) and 13 s (bands at 320 k-points) on 16 vCPUs (AMD EPYC).", "BoltzTraP2, band interpolation and Boltzmann transport, 2 runs (4 atoms, 14 bands): 27 s (315 irreducible k-points) and 28 s (140 irreducible k-points) on 4 vCPUs (AMD EPYC).", "Together these used 13 vCPU-minutes."]}}